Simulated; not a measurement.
{"formula": "Ba5Fe4S11", "space_group": "Pmn2_1", "property": "band gap", "method": {"name": "HSE06, without phonons or spin–orbit coupling", "program": "dft", "known_error": "In our tests on 44 magnetic insulators of 3d metals, HSE06 missed the measured gap, mostly an edge of absorption, by 0.7 eV on average, and was usually too wide."}, "notes": ["Whether the gap is direct is judged in the zone of the magnetic cell, which is twice as large as the crystal's primitive cell and folds its bands.", "HSE06 can open a false gap in a magnetic chalcogenide, pnictide or intermetallic compound of V, Cr, Fe, Co or Ni that is really a metal, or make a real gap far too wide: in one of our tests three times the measured one.", "The remaining notes are on the crystal's structure and ground state.", "r²SCAN+rVV10 can choose the wrong magnetic order, or give one to a crystal that really has none."], "caution": "The crystal's structure or ground state is in some doubt; see the notes after the results.", "values": {"band_gap_eV": 2.05, "gap_type": "direct", "least_direct_gap_eV": 2.05}, "structure": {"cell": {"a": 16.023, "b": 7.24, "c": 8.852}, "sites": [["Ba", "2a", 0, 0.0283, 0], ["Ba", "4b", 0.1729, 0.5253, 0.241], ["Ba", "4b", 0.196, 0.9792, 0.6231], ["Fe", "2a", 0, 0.0448, 0.3853], ["Fe", "2a", 0, 0.385, 0.546], ["Fe", "4b", 0.117, 0.523, 0.8508], ["S", "2a", 0, 0.0892, 0.6383], ["S", "2a", 0, 0.3389, 0.2976], ["S", "2a", 0, 0.5817, 0.9752], ["S", "4b", 0.1174, 0.9345, 0.2904], ["S", "4b", 0.1184, 0.5402, 0.5957], ["S", "4b", 0.1726, 0.2555, 0.9292], ["S", "4b", 0.2023, 0.7473, 0.9232]], "relaxed_in": "r²SCAN+rVV10", "starting_structure": "a measured one from the Crystallography Open Database"}, "ground_state": {"method": "r²SCAN+rVV10", "program": "dft", "energy_above_hull_meV_per_atom": 0, "band_gap_eV": 1.01, "magnetic_order": "antiferromagnetic"}, "notes_on_the_results": {"notes": ["The remaining notes are on the crystal's structure and ground state.", "A non-collinear magnetic order, of which none was calculated, is likely to be lower.", "In its magnetic order, a distortion shifts atoms by up to 0.03 Å, which is averaged out in the structure that is given."]}, "run_times": {"this_property": ["HSE06 single point (80 atoms, 2 k-points, spin-polarised): 1.9 min on 32 vCPUs (AMD EPYC)."]}}